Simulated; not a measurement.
{"formula": "C2H7N7", "space_group": "Pnma", "property": "electric field gradients and quadrupole couplings", "method": {"name": "r²SCAN+rVV10", "program": "dft", "known_error": "In our tests on 74 crystals, 83 quadrupole couplings of various elements lay typically 10% from the measured ones, and within 25% four times in five, though small ones can be far off."}, "notes": ["The gradients are for atoms at rest. Vzz is the tensor's principal value of largest size. A coupling is the size of eQVzz/h, for the isotope's tabulated quadrupole moment Q (Stone, IAEA, INDC(NDS)-0833, 2021). A site's number counts its element's sites in the structure's order.", "Our tests had no ²H, and no ¹⁴N in a molecule. Where water or a CH₃, NH₃ or NH₄ group turns, a measured coupling is an average, and can be far smaller.", "The remaining notes are on the crystal's structure and ground state.", "In a crystal of molecules, the gap in r²SCAN+rVV10 was typically 35 to 45% narrower than by G₀W₀ in our tests."], "values": {"sites": {"C1": {"Vzz_1e21_V_per_m2": 1.23, "asymmetry": 0.25}, "C2": {"Vzz_1e21_V_per_m2": 4.05, "asymmetry": 0.44}, "H1": {"Vzz_1e21_V_per_m2": 2.82, "asymmetry": 0.04, "isotope": "2H", "quadrupole_coupling_size_MHz": 0.195, "highest_NQR_line_MHz": 0.148}, "H2": {"Vzz_1e21_V_per_m2": 2.98, "asymmetry": 0.19, "isotope": "2H", "quadrupole_coupling_size_MHz": 0.206, "highest_NQR_line_MHz": 0.164}, "H3": {"Vzz_1e21_V_per_m2": 2.93, "asymmetry": 0.2, "isotope": "2H", "quadrupole_coupling_size_MHz": 0.202, "highest_NQR_line_MHz": 0.162}, "H4": {"Vzz_1e21_V_per_m2": 3.03, "asymmetry": 0.19, "isotope": "2H", "quadrupole_coupling_size_MHz": 0.209, "highest_NQR_line_MHz": 0.167}, "H5": {"Vzz_1e21_V_per_m2": 2.97, "asymmetry": 0.2, "isotope": "2H", "quadrupole_coupling_size_MHz": 0.205, "highest_NQR_line_MHz": 0.164}, "H6": {"Vzz_1e21_V_per_m2": 2.79, "asymmetry": 0.04, "isotope": "2H", "quadrupole_coupling_size_MHz": 0.193, "highest_NQR_line_MHz": 0.146}, "N1": {"Vzz_1e21_V_per_m2": -5.75, "asymmetry": 0.49, "Vzz_axis": "along b", "isotope": "14N", "quadrupole_coupling_size_MHz": 2.84, "highest_NQR_line_MHz": 2.48}, "N2": {"Vzz_1e21_V_per_m2": -5.67, "asymmetry": 0.5, "Vzz_axis": "along b", "isotope": "14N", "quadrupole_coupling_size_MHz": 2.8, "highest_NQR_line_MHz": 2.45}, "N3": {"Vzz_1e21_V_per_m2": -8.45, "asymmetry": 0.48, "Vzz_axis": "at 54° to its shortest bond (to N)", "isotope": "14N", "quadrupole_coupling_size_MHz": 4.18, "highest_NQR_line_MHz": 3.63}, "N4": {"Vzz_1e21_V_per_m2": -8.49, "asymmetry": 0.46, "Vzz_axis": "at 54° to its shortest bond (to N)", "isotope": "14N", "quadrupole_coupling_size_MHz": 4.2, "highest_NQR_line_MHz": 3.63}, "N5": {"Vzz_1e21_V_per_m2": -8.63, "asymmetry": 0.44, "Vzz_axis": "at 53° to its shortest bond (to N)", "isotope": "14N", "quadrupole_coupling_size_MHz": 4.26, "highest_NQR_line_MHz": 3.66}, "N6": {"Vzz_1e21_V_per_m2": -8.55, "asymmetry": 0.47, "Vzz_axis": "at 54° to its shortest bond (to N)", "isotope": "14N", "quadrupole_coupling_size_MHz": 4.22, "highest_NQR_line_MHz": 3.66}, "N7": {"Vzz_1e21_V_per_m2": -9.05, "asymmetry": 0.4, "Vzz_axis": "at 54° to its shortest bond (to N)", "isotope": "14N", "quadrupole_coupling_size_MHz": 4.47, "highest_NQR_line_MHz": 3.8}}}, "structure": {"cell": {"a": 13.314, "b": 6.168, "c": 7.444}, "sites": [["C", "4c", 0.0141, 0.25, 0.1562], ["C", "4c", 0.0879, 0.25, 0.3066], ["H", "4c", 0.0514, 0.25, 0.0263], ["H", "4c", 0.1021, 0.25, 0.5791], ["H", "4c", 0.2077, 0.25, 0.1401], ["H", "4c", 0.2359, 0.25, 0.3731], ["H", "4c", 0.4783, 0.25, 0.0039], ["H", "8d", 0.0338, 0.6068, 0.8344], ["N", "4c", 0.0539, 0.25, 0.4722], ["N", "4c", 0.1846, 0.25, 0.2711], ["N", "4c", 0.2186, 0.25, 0.7319], ["N", "4c", 0.2542, 0.25, 0.8966], ["N", "4c", 0.2954, 0.25, 0.62], ["N", "4c", 0.3527, 0.25, 0.8862], ["N", "4c", 0.3786, 0.25, 0.7152]], "relaxed_in": "r²SCAN+rVV10", "starting_structure": "a measured one from the Crystallography Open Database"}, "ground_state": {"method": "r²SCAN+rVV10", "program": "dft", "energy_above_hull_meV_per_atom": 190, "magnetic_order": "none"}, "notes_on_the_results": {"notes": ["By Löwdin's projections, N5's p orbital along the axis of Vzz holds 1.48 electrons, and the two across it 1.07 each on average; N6's p orbital along the axis of Vzz holds 1.48 electrons, and the two across it 1.08 each on average; N7's p orbital along the axis of Vzz holds 1.50 electrons, and the two across it 1.06 each on average. These counts move charge from anions to cations, so they compare only between sites with like neighbours, and to about 0.03 electron. In our tests such counts followed large changes of a gradient, but not always those of about 10%.", "The remaining notes are on the crystal's structure and ground state.", "Its volume ends 9% smaller and its cell's b ends 7% shorter than in the measured structure from which it began. The calculation leaves out thermal and zero-point expansion."]}, "run_times": {"this_property": ["r²SCAN+rVV10 single point with electric field gradients (64 atoms, 64 k-points): 21 s on 16 vCPUs (AMD EPYC).", "r²SCAN+rVV10 single point (64 atoms, 64 k-points): 34 s on 16 vCPUs (AMD EPYC).", "Together these used 15 vCPU-minutes."]}}